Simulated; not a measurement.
{"formula": "Ba2PdGe3", "space_group": "Fmmm", "property": "plasma frequency and Fermi velocity", "method": {"name": "r²SCAN", "program": "The DFT code and BoltzTraP2 26.3.1", "known_error": "In our tests on 28 metals, its plasma frequencies missed the measured ones by 13% in the median and were mostly too high, most of all in the magnets Fe and FeSn, at 1.7 and 2.6 times the measured."}, "notes": ["BoltzTraP2 interpolated the bands from 760 irreducible k-points. The sums over the Fermi surface are at 300 K, without spin–orbit coupling. The plasma frequency is Drude's, unscreened. All electrons are taken to have one mean free path λ, which isn't calculated. Correlations that make electrons heavier are left out."], "structure": {"cell": {"a": 8.744, "b": 9.852, "c": 15.15}, "sites": [["Ba", "8f", 0.25, 0.25, 0.25], ["Ba", "8h", 0, 0.2457, 0], ["Pd", "8i", 0, 0, 0.1672], ["Ge", "8i", 0, 0, 0.3333], ["Ge", "16n", 0.2505, 0, 0.0835]], "relaxed_in": "r²SCAN", "starting_structure": "a calculated one from the Alexandria database"}, "values": {"plasma_frequency_eV": 2.49, "rms_fermi_velocity_1e5_m_per_s": 3.47, "resistivity_times_mean_free_path_1e-16_ohm_m2": 33.3, "lowest_plasma_frequency_eV": 1.46, "highest_plasma_frequency_eV": 2.95, "resistivity_times_mean_free_path_along_best_axis_1e-16_ohm_m2": 24.8, "resistivity_times_mean_free_path_along_worst_axis_1e-16_ohm_m2": 67.7}, "ground_state": {"method": "r²SCAN", "program": "dft", "energy_above_hull_meV_per_atom": 0, "magnetic_order": "none"}, "notes_on_the_results": {"notes": ["The plasma frequency is 2.95 eV along a, 2.79 along c and 1.46 along b, with a root mean square of 2.49. On their own k-mesh, these sums have 0.54 states per eV and atom at the Fermi level.", "The resistivity times λ is 24.8 × 10⁻¹⁶ Ω m² along a, 28.5 along c and 67.7 along b, with a harmonic mean of 33.3."]}, "run_times": {"this_property": ["r²SCAN single point with band energies, 7 runs (12 atoms, 147 k-points): from 13 s (bands at 50 k-points) to 44 s (bands at 320 k-points) on 16 vCPUs (AMD EPYC), summing to 3.5 min.", "BoltzTraP2, band interpolation and Boltzmann transport, 4 runs (12 atoms, 6 bands): from 3 s (50 irreducible k-points) to 7 s (760 irreducible k-points) on 4 vCPUs (AMD EPYC), summing to 19 s.", "Together these used 56 vCPU-minutes."]}}